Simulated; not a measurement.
{"formula": "TaVP", "space_group": "Pnma", "property": "plasma frequency and Fermi velocity", "method": {"name": "r²SCAN", "program": "The DFT code and BoltzTraP2 26.3.1", "known_error": "In our tests on 28 metals, its plasma frequencies missed the measured ones by 13% in the median and were mostly too high, most of all in the magnets Fe and FeSn, at 1.7 and 2.6 times the measured."}, "notes": ["BoltzTraP2 interpolated the bands from 1428 irreducible k-points. The sums over the Fermi surface are at 300 K, without spin–orbit coupling. The plasma frequency is Drude's, unscreened. All electrons are taken to have one mean free path λ, which isn't calculated. Correlations that make electrons heavier are left out."], "structure": {"cell": {"a": 6.378, "b": 3.386, "c": 7.662}, "sites": [["Ta", "4c", 0.0378, 0.25, 0.167], ["V", "4c", 0.1377, 0.25, 0.5577], ["P", "4c", 0.2615, 0.25, 0.8594]], "relaxed_in": "r²SCAN", "starting_structure": "a calculated one from the Materials Project"}, "values": {"plasma_frequency_eV": 4.31, "rms_fermi_velocity_1e5_m_per_s": 4.21, "resistivity_times_mean_free_path_1e-16_ohm_m2": 11.7, "lowest_plasma_frequency_eV": 3.97, "highest_plasma_frequency_eV": 4.91, "resistivity_times_mean_free_path_along_best_axis_1e-16_ohm_m2": 9.22, "resistivity_times_mean_free_path_along_worst_axis_1e-16_ohm_m2": 13.9}, "ground_state": {"method": "r²SCAN", "program": "dft", "energy_above_hull_meV_per_atom": 0, "magnetic_order": "none"}, "notes_on_the_results": {"notes": ["The plasma frequency is 4.91 eV along a, 3.98 along b and 3.97 along c, with a root mean square of 4.31. On their own k-mesh, these sums have 0.55 states per eV and atom at the Fermi level.", "The resistivity times λ is 9.22 × 10⁻¹⁶ Ω m² along a, 13.0 along b and 13.9 along c, with a harmonic mean of 11.7."]}, "run_times": {"this_property": ["r²SCAN single point with band energies, 7 runs (12 atoms, 270 k-points): from 8 s (bands at 84 k-points) to 29 s (bands at 1,428 k-points) on 16 vCPUs (AMD EPYC), summing to 1.7 min.", "BoltzTraP2, band interpolation and Boltzmann transport, 4 runs (12 atoms, 8 bands): from 3 s (84 irreducible k-points) to 11 s (1,428 irreducible k-points) on 4 vCPUs (Intel Xeon), summing to 22 s.", "Together these used 29 vCPU-minutes."]}}